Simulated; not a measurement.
{"formula": "Cs3Pr2PmS6", "space_group": "C2/m", "property": "point defect", "of": {"defect": "Mg on Pr's site"}, "method": {"name": "HSE06 supercell at one k-point, with the atoms held where r²SCAN+rVV10 left them after a search in PBEsol, and corrected for its size", "program": "VASP 6.6.1, with our DFT code for the band gap and the permittivities, and pydefect 0.10.1 for the correction"}, "notes": ["Charges from +3 to −1 were calculated, in a supercell of 48 atoms whose images lie 11.9 Å apart. There, at one mean-value k-point, away from Γ, VASP relaxed 20 defect structures with PBEsol, and then, with r²SCAN+rVV10, the best at each charge that the defect held. A relaxation stops, often at its first step in the second functional, once it is predicted to gain under 4 meV more in the first or 8 meV in the second, and that gain is counted. One that runs out of steps may have up to 50 meV left. The size correction (after Kumagai and Oba) uses a static permittivity of 8.7 to 14.4 by axis.", "This Mg has no valence electron left to give once the defect's charge is −1, so at +1 and +3 the further holes are on the host's atoms. Only the nearest neighbours are listed, so longer bonds may be left out.", "The remaining notes are on the crystal's structure and ground state.", "Pr and Pm are calculated as trivalent, with their 4f electrons held in the core, so those moments and levels are left out. Their PAW files are pslibrary's, regenerated with an added f projector that was set by agreement with VASP.", "The gap in r²SCAN+rVV10 is usually too narrow, but the 4f levels that are left out, above all Pr's and Tb's, can really lie inside a wide gap, and make the real one narrower still."], "caution": "Some of these results are doubtful; see the notes after them.", "structure": {"cell": {"a": 7.309, "b": 12.66, "c": 8.42, "beta": 106.81}, "sites": [["Cs", "2a", 0, 0, 0], ["Cs", "4g", 0, 0.3327, 0], ["Pr", "4h", 0, 0.1667, 0.5], ["Pm", "2d", 0, 0.5, 0.5], ["S", "4i", 0.2336, 0, 0.6893], ["S", "8j", 0.2278, 0.3352, 0.6891]], "relaxed_in": "r²SCAN+rVV10", "starting_structure": "a calculated one from the Alexandria database"}, "values": {"host_band_gap_eV": 3.0, "stable_charges": [3, 1, -1], "transition_levels": [{"charges": "+3/+1", "above_valence_band_eV": 0.69, "below_conduction_band_eV": 2.32}, {"charges": "+1/-1", "above_valence_band_eV": 0.99, "below_conduction_band_eV": 2.02}]}, "ground_state": {"method": "r²SCAN+rVV10", "program": "our DFT code", "energy_above_hull_meV_per_atom": 3, "magnetic_order_without_4f_moments": "none"}, "notes_on_the_results": {"notes": ["VASP then ran HSE06 on six of the defect's structures and on the perfect cell, with the atoms held. Those are the states that were stable in r²SCAN or might become so, and the hybrid hasn't tested any other charge. The valence-band top is the perfect cell's highest level, moved by r²SCAN's step from its k-point to the true top, and the gap of 3.0 eV is HSE06's by our DFT code. The 4f electrons of Pr and Pm are held in the core, so any band edge, level or trapping that they would bring is left out.", "As the Fermi level rises through the gap, the defect's charge goes from +3 to +1, then −1. (+3/+1) lies 0.69 eV above the valence-band top and 2.32 eV below the conduction-band bottom. It takes more than one electron at once (negative U), and there the charge +2 lies 0.29 eV higher. (+1/−1) lies 0.99 eV above the valence-band top and 2.02 eV below the conduction-band bottom. It takes more than one electron at once (negative U), and there the charge 0 lies 0.47 eV higher.", "Counting from the valence-band top, the study from r²SCAN+rVV10's energies, in the same gap, has (+3/+1) at 0.55 eV; (+1/−1) at 0.84 eV.", "At a charge of −1, it has 6 S at 2.77 to 2.86 Å, where Pr had 6 S at 2.89 Å. At a charge of +1, it has 6 S at 2.50 to 2.92 Å, where Pr had 6 S at 2.89 Å, and lies 0.5 Å off the site, and 2 S atoms have moved 0.9 Å towards the defect's site, and two S have formed a bond of 2.14 Å. At a charge of +3, it has 4 S at 2.41 to 2.48 Å, where Pr had 6 S at 2.89 Å (of which 2 S are now 3.46 Å away), and lies 1.1 Å off the site, and one S atom has moved 2.2 Å towards the defect's site, and two S have formed a bond of 2.09 Å.", "HSE06 often makes so wide a gap too narrow, by a few tenths of an eV or, in the widest, by over 2 eV, so levels may lie further from one edge or both than is given, and one just inside the true gap may be missed."], "on_the_method": {"known_error": "Only two deep acceptors' levels were checked, which were 0.06 and 0.13 eV deeper than measured."}}, "run_times": {"this_property": ["Our DFT code, r²SCAN single point, 2 runs (12 atoms): 15 s (30 k-points) and 28 s (100 k-points) on 4 vCPUs (Intel Xeon).", "Our DFT code, r²SCAN single point with band energies, 2 runs (12 atoms, 30 k-points): 12 s (bands at 77 k-points) and 14 s (bands at 51 k-points) on 16 vCPUs (Intel Xeon).", "Our DFT code, r²SCAN single point with band energies, 2 runs (12 atoms): 18 s (48 k-points, bands at 4 k-points) and 29 s (30 k-points, bands at 36 k-points) on 4 vCPUs (Intel Xeon).", "Our DFT code, HSE06 single point with band energies (12 atoms, 30 k-points, bands at 5 k-points): 2.4 min on 16 vCPUs (AMD EPYC).", "Our DFT code, r²SCAN DFPT Γ-point phonons, permittivity and Born charges with their ground state (12 atoms, 45 k-points, 288-point k-mesh for the field's response in a reduced basis, 336-point k-mesh for the sum of the electric susceptibility): 4.1 min on 16 vCPUs (AMD EPYC).", "pydefect, finite-size charge corrections, 30 runs: 1 to 2 s each on 4 vCPUs (AMD EPYC), summing to 48 s.", "Its runs, timed or not, include those on the perfect crystal, and the semilocal search for the defect's structures."]}}